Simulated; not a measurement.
{"formula": "Si", "space_group": "Fd-3m", "property": "point defect", "of": {"defect": "W on Si's site"}, "method": {"name": "DD-RSH-CAM supercell at one k-point, with the atoms relaxed from where r²SCAN left them after a search in PBEsol, and corrected for its size", "program": "VASP 6.6.1, with our DFT code for the band gap and the permittivities, and pydefect 0.10.1 for the correction", "known_error": "Only four levels of V to Ni in semiconductors were checked, which were 0.5 eV from measured ones on average and up to 1.2; those tests had no relaxation in the hybrid and no 4d or 5d guest. This method failed a later check on impurities in Si. It missed 2 of 9 measured levels, and we allowed at most a fifth. With each missed one put at a band edge, it was off by 11% of the gap on average, and a guess of mid-gap by 25%. That leaves out 24 more, which it hadn't settled or hadn't been run for."}, "notes": ["Where W has a partly filled d or f shell, its levels are less sure, since its starting structures and spins come from semilocal functionals, and a hybrid too can misplace such a shell.", "Each charge's spin was chosen at a k-point that splits degenerate levels, and in PBEsol unless another came close there, so a higher one may be the true one. Only the nearest neighbours are listed, so longer bonds may be left out.", "Spin–orbit coupling is left out, though it is strong in the 5d shell of W, so any level or spin that involves that shell is less sure."], "caution": "Some of these results are doubtful; see the notes after them.", "structure": {"origin_choice": 2, "cell": {"a": 5.444}, "sites": [["Si", "8a", 0.125, 0.125, 0.125]], "relaxed_in": "r²SCAN", "starting_structure": "a measured one from the Crystallography Open Database"}, "values": {"host_band_gap_eV": 1.08, "stable_charges": [0], "transition_levels": []}, "ground_state": {"method": "r²SCAN", "program": "our DFT code", "energy_above_hull_meV_per_atom": 0, "magnetic_order": "none"}, "notes_on_the_results": {"notes": ["Charges from +2 to −2 were calculated, in a supercell of 54 atoms whose images lie 11.5 Å apart. There, at one mean-value k-point, away from Γ, VASP relaxed 21 defect structures with PBEsol, and then, with r²SCAN, the best at each charge that the defect held. A relaxation stops, often at its first step in the second functional, once it is predicted to gain under 4 meV more in the first or 8 meV in the second, and that gain is counted. One that runs out of steps may have up to 50 meV left. The size correction (after Kumagai and Oba) uses a static permittivity of 11.7.", "VASP then relaxed the perfect cell and six of the defect's structures in DD-RSH-CAM, on the same lattice. The perfect cell's atoms hardly moved. The valence-band top is the perfect cell's highest level, moved by r²SCAN's step from its k-point to the true top, and the gap of 1.1 eV is DD-RSH-CAM's by our DFT code. DD-RSH-CAM's share of exact exchange falls from 100% at short range to 8% at long range, which is the inverse of the crystal's electronic permittivity, and is half way between at 0.4 Å.", "With r²SCAN, VASP also ran the states that are stable or nearly so in a larger supercell, of 128 atoms whose images lie 15.4 Å apart, but at a charge of +1, a carrier that was held in the first cell didn't stay localised there. So they all keep the first cell's energies, of which that state's is less sure than usual.", "The defect is neutral at every Fermi level, with no level found in the gap. No positive state was found to be stable in the gap (though the crossing (+1/0) lies only 0.40 eV inside the valence band). No negative state was found to be stable in the gap (though the crossing (0/−1) lies only 0.13 eV inside the conduction band).", "Counting from the valence-band top, the study from r²SCAN's energies, in HSE06's gap of 1.1 eV, has no level in the gap.", "At a charge of 0, with two unpaired electrons and 86% of the atoms' spin on one W, it has 4 Si at 2.41 to 2.44 Å, where Si had 4 Si at 2.36 Å.", "The defect's own relaxation in DD-RSH-CAM gained 0.01 eV at +2, 0.01 eV at +1, 0.01 eV at 0, 0.00 eV at −1 and 0.00 eV at −2.", "The functionals r²SCAN, HSE06 and DD-RSH-CAM agree that this defect stays neutral, with no donor or acceptor level. Further charges may be stable in r²SCAN. These results aren't independent: each hybrid starts from r²SCAN's structures and spins and tries no other charge, and r²SCAN takes HSE06's band edges.", "Across a series of dopants on Si's site in this crystal, r²SCAN, HSE06 and DD-RSH-CAM agree on the trend of the levels that all three give as values. Among 11 dopants, 61 pairs of those levels have the same charges and lie at least 5% of the gap apart in some functional, and all three put 61 of these pairs in the same order. That leaves out any level that one of them doesn't settle, on which they may agree less. On whether a dopant can turn positive, negative, both or neither anywhere in the gap, they agree for 14 of the 19 whose stable charges all three give.", "The remaining notes are on the crystal's structure and ground state.", "At its size, the gap in r²SCAN is typically 20 to 40% too narrow, by our tests, and can be under half the real one."]}, "run_times": {"this_property": ["Our DFT code, r²SCAN DFPT permittivity and Born charges with their ground state (2 atoms, 7×7×7 k-mesh, 12×12×12 k-mesh for the density and further k-points of its own for the field's response): 10 s on 4 vCPUs (Intel Xeon).", "Our DFT code, RPA@r²SCAN dielectric matrix at one q-point with its ground state (2 atoms, 2×2×2 k-mesh, 362 empty bands, 150 eV screening cutoff): 2 s on 4 vCPUs (Intel Xeon).", "Our DFT code, DD-RSH-CAM single point (2 atoms, 7×7×7 k-mesh): 3 s on 16 vCPUs (Intel Xeon).", "Our DFT code, DD-RSH-CAM's screened stand-in single point with band energies (2 atoms, 7×7×7 k-mesh, bands at 3 k-points): 5 s on 16 vCPUs (Intel Xeon).", "Our DFT code, r²SCAN single point (2 atoms, 6×6×6 k-mesh): 5 s on 4 vCPUs (Intel Xeon).", "Our DFT code, HSE06 single point with band energies (2 atoms, 7×7×7 k-mesh, bands at 3 k-points): 4 s on 16 vCPUs (Intel Xeon).", "Our DFT code, r²SCAN single point with band energies (2 atoms, 432 k-points, bands at 4 k-points): 5 s on 4 vCPUs (Intel Xeon).", "Our DFT code, r²SCAN DFPT Γ-point phonons, permittivity and Born charges with their ground state (2 atoms, 7×7×7 k-mesh, 12×12×12 k-mesh for the density and further k-points of its own for the field's response): 14 s on 4 vCPUs (Intel Xeon).", "pydefect, finite-size charge corrections, 28 runs: 1 to 3 s each on 4 vCPUs (AMD EPYC), summing to 59 s.", "Its runs, timed or not, include those on the perfect crystal, and the semilocal search for the defect's structures."]}}